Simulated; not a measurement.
{"formula": "Ag6SeS2", "space_group": "C2/m", "property": "effective masses", "method": {"name": "r²SCAN without spin–orbit coupling or phonons, as the bare bands' conductivity masses, averaged over each edge's carriers at 300 K", "program": "The DFT code and BoltzTraP2 26.3.1"}, "notes": ["A carrier's mass is the harmonic mean over directions.", "The distance to the next band is the least at one k-point, among the states within 0.1 eV of the edge.", "Coordinates of k are in the reciprocal axes of the conventional cell.", "The remaining notes are on the crystal's structure and ground state.", "r²SCAN puts Cu's and Ag's filled d levels too high, so such a compound's gap is typically 0.6 to 1.1 eV too narrow, and can close."], "caution": "Some of these results are doubtful; see the notes after them.", "structure": {"cell": {"a": 13.289, "b": 4.308, "c": 8.274, "beta": 116.99}, "sites": [["Ag", "4i", 0.0519, 0, 0.3371], ["Ag", "4i", 0.2924, 0, 0.4231], ["Ag", "4i", 0.3646, 0, 0.8428], ["Se", "2a", 0, 0, 0], ["S", "4i", 0.1536, 0, 0.6705]], "relaxed_in": "r²SCAN", "starting_structure": "a calculated one from the Alexandria database"}, "values": {"electron_mass_mₑ": 0.3, "electron_masses_by_direction_mₑ": {"at 11° from c": 0.25, "along b": 0.29, "at 11° from the normal to the bc plane": 0.38}, "electron_density_of_states_mass_mₑ": 0.28, "effective_density_of_conduction_states_at_300_K_per_cm3": 3.7e+18, "conduction_bottom_at": "Γ", "distance_to_the_next_conduction_band_eV": 2.24, "hole_mass_mₑ": 0.58, "hole_masses_by_direction_mₑ": {"along b": 0.22, "at 6° from a": 1.8, "at 6° from the normal to the ab plane": 14}, "hole_density_of_states_mass_mₑ": 1.6, "effective_density_of_valence_states_at_300_K_per_cm3": 4.9e+19, "valence_top_at": "zone-boundary point k = (1, 0, −0.5)", "distance_to_the_next_valence_band_eV": 0.14}, "ground_state": {"method": "r²SCAN", "program": "dft", "energy_above_hull_meV_per_atom": 82, "magnetic_order": "none"}, "notes_on_the_results": {"notes": ["The gap of these bands, 0.18 eV, is well under HSE06's with spin–orbit coupling, 0.71, so a light band's mass is probably too light."], "on_the_method": {"known_error": "These bands' gap is far from HSE06's, which our tests don't cover, and a light band's mass can then be off by a factor of two or more."}}, "run_times": {"this_property": ["r²SCAN single point with band energies, 2 runs (9 atoms, 108 k-points): 18 s (bands at 69 k-points) and 20 s (bands at 14 k-points) on 4 vCPUs (AMD EPYC).", "r²SCAN single point with band energies, 2 runs (9 atoms, 108 k-points): 11 s (bands at 257 k-points) and 16 s (bands at 271 k-points) on 16 vCPUs (AMD EPYC).", "BoltzTraP2, band interpolation and Boltzmann transport (9 atoms, 4 bands, 571 irreducible k-points): 26 s on 4 vCPUs (Intel Xeon).", "r²SCAN single point with band energies, 2 runs (9 atoms, 108 k-points, bands at 320 k-points): 12 s each on 16 vCPUs (AMD EPYC).", "Together these used 18 vCPU-minutes."]}}